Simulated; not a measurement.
{"formula": "RbSr2RuO5", "space_group": "Immm", "property": "refractive index and optical absorption", "method": {"name": "r²SCAN by independent particles, moved to HSE06's gap, without excitons, local fields, phonons or spin–orbit coupling", "program": "dft", "known_error": "We have no test on magnets, and in our tests on 54 other crystals with direct gaps over 1.2 eV, it missed the refractive index measured below the gap by 3% on average."}, "notes": ["In a magnet one shift for all transitions is crude, and those within an ion's own shell, which colour many such crystals, are missing.", "The onsets share the error of HSE06's gap. In our one test on a magnet of a 4d or 5d metal HSE06's gap was about 2 eV wider than the measured one, and in 44 magnetic insulators of 3d metals it missed by 0.7 eV on average.", "The remaining notes are on the crystal's structure and ground state.", "r²SCAN can choose the wrong magnetic order, or give one to a crystal that really has none."], "caution": "Some of these results are doubtful; see the notes after them.", "values": {"refractive_index_at_long_wavelengths": 2.17, "electronic_permittivity": 4.73, "refractive_index_at_589_nm": 2.34, "refractive_index_at_589_nm_by_polarisation": {"along a": 2.49, "along b": 2.21, "along c": 2.31}, "birefringence_at_long_wavelengths": 0.159, "birefringence_at_589_nm": 0.287, "abbe_number": 6.7, "onset_of_direct_absorption_at_1_per_μm_eV": 2.87, "onset_above_band_gap_eV": 0.17, "onset_of_direct_absorption_at_10_per_μm_eV": 2.93, "direct_absorption_at_589_nm_per_μm": 0, "efficiency_of_an_ideal_solar_cell_0.5_μm_thick_by_direct_absorption_percent": 5.8}, "structure": {"cell": {"a": 3.913, "b": 6.23, "c": 11.347}, "sites": [["Rb", "2a", 0, 0, 0], ["Sr", "4j", 0.5, 0, 0.2789], ["Ru", "2c", 0.5, 0.5, 0], ["O", "2d", 0.5, 0, 0.5], ["O", "8l", 0, 0.2135, 0.3714]], "relaxed_in": "r²SCAN", "starting_structure": "a calculated one from the Alexandria database"}, "ground_state": {"method": "r²SCAN", "program": "dft", "energy_above_hull_meV_per_atom": 0, "magnetic_order": "antiferromagnetic"}, "notes_on_the_results": {"notes": ["Every transition is moved up by 1.33 eV, which makes the least direct gap 2.83 eV, as in HSE06. The band gap in HSE06 is 2.70 eV, and without phonons nothing is absorbed between the two.", "The transition across r²SCAN's least direct gap is weak: its Kane energy 2|p|²/m is 0.04 eV, as a mean over polarisations (0.04 along a, 0.08 along b and 0.00 along c). That is summed over the 2 transitions within about 0.03 eV of the lowest. No transition at that point up to 3.0 eV higher has a mean Kane energy of 1 eV. But absorption is strong just above that gap, so the transition across the least direct gap doesn't describe the edge.", "The polarisations' onsets lie close together: their spread, from where one reaches 1 per μm to where all do, is 0.01 eV.", "Up to 10 eV, the mean ε₂, smoothed by 0.1 eV, has 5 peaks, of which the lowest in energy and the most prominent are 4.9 at 3.1 eV, 7.0 at 4.3 eV, 5.6 at 7.1 eV and 4.0 at 8.4 eV.", "Sunlight (AM1.5G) offers 4.0 mA/cm² above the band gap of 2.70 eV, of which a film 500 nm thick on a mirror, with no reflection at its front, absorbs 2.6 by direct transitions. With only the radiative loss of a perfect absorber with that gap, a film's efficiency would be 5.8%.", "The order of its spins splits polarisations that the given structure makes alike, so the spread of the onsets is unsure, and the birefringence may owe something to that order.", "The remaining notes are on the crystal's structure and ground state.", "Without a U, the gap in r²SCAN of a compound with moments on an open d shell can be several times too narrow.", "The ground state leaves out spin–orbit coupling, which is strong on Ru, and can change or remove the moments, and with them the order and any gap."]}, "run_times": {"this_property": ["HSE06 single point with band energies (18 atoms, 3×3×3 k-mesh, bands at 7 k-points, spin-polarised): 34 s on 16 vCPUs (Intel Xeon).", "r²SCAN single point with independent-particle optics (18 atoms, 150 k-points, 75-point k-mesh for the optics, 163 bands, k·p interpolation between the k-points, spin-polarised): 42 s on 16 vCPUs (AMD EPYC).", "r²SCAN single point with independent-particle optics (18 atoms, 150 k-points, 1 k-point for the optics, 57 empty bands, spin-polarised): 16 s on 16 vCPUs (AMD EPYC).", "Together these used 25 vCPU-minutes."]}}